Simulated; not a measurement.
{"formula": "YRhSi", "space_group": "P2_1/c", "property": "orbital make-up of the electronic states", "method": {"name": "r²SCAN, with Löwdin's projections of the states", "program": "our DFT code", "known_error": "In our tests on 61 crystals, our DFT code and VASP agreed within 0.05 eV on a centre and 1 point on a share nine times in ten, but another choice of orbitals often changes a share by 10 to 60% of itself, and typically moves a centre by 0.1 eV, or by 0.3 for an early metal's d and 0.7 for a metal's p."}, "notes": ["Our DFT code projects the states on free atoms' orbitals, made orthogonal by Löwdin's method, and our own script averages over energy, so counts and shares are approximate.", "A shell's centre is the mean energy of the middle 80% of its filled states, over all its element's atoms, and its marks are the means around their 10% and 90% points. Its count includes its share of the bonds, so a formally empty shell has one too.", "Energies are from the Fermi level, and states are counted down to −12 eV, or −17 for Y 4d and Si 3p. A shell may have gaps between its marks, so its centre is a mean and needn't be a level. Weight in a distant band can pull a mark far out, and the centre too.", "Densities of states are of both spins, and are converged to about 5%, except beside narrow peaks and in dips. Those at the Fermi level are averaged over about 0.1 eV, so beside a steep edge they take in its tail.", "The rest of the states lies in shells that aren't named, such as most elements' outer s, or in no orbital, as between the atoms. Most metals' empty p shells aren't projected on, so their neighbours' counts and shares take in part of that weight.", "The d shell of Y is wide enough to take in part of the neighbours' states, so its weight in the filled states and at the Fermi level can be too high."], "caution": "The crystal's structure or ground state is in some doubt; see the notes after the results.", "structure": {"cell": {"a": 5.769, "b": 5.525, "c": 7.671, "beta": 114.49}, "sites": [["Y", "4e", 0.2045, 0.1332, 0.3808], ["Rh", "4e", 0.3861, 0.6041, 0.3021], ["Si", "4e", 0.2258, 0.6295, 0.5404]], "relaxed_in": "r²SCAN", "starting_structure": "a calculated one from the Alexandria database"}, "values": {"filled_shells": {"Y 4d": {"electrons_per_atom": 2.0, "centre_eV": -2.7, "lower_mark_eV": -6.9, "upper_mark_eV": -0.5}, "Rh 4d": {"electrons_per_atom": 8.4, "centre_eV": -3.03, "lower_mark_eV": -4.8, "upper_mark_eV": -1.5}, "Si 3p": {"electrons_per_atom": 2.9, "centre_eV": -3.46, "lower_mark_eV": -5.5, "upper_mark_eV": -1.0}}, "states_at_the_fermi_level_per_eV_per_atom": 0.39, "mean_states_per_eV_per_atom_in_ranges_from_the_fermi_level": {"−1.5 to 0 eV": 0.48, "−0.3 to 0 eV": 0.34, "0 to 0.3 eV": 0.47, "0 to 1.5 eV": 0.62}, "shares_at_the_fermi_level_percent": {"Y 4d": 40, "Rh 4d": 25, "Si 3p": 21, "the rest": 15}, "states_at_the_fermi_level_per_eV_per_atom_of_its_element": {"Y 4d": 0.46, "Rh 4d": 0.29, "Si 3p": 0.24}}, "ground_state": {"method": "r²SCAN", "program": "our DFT code", "energy_above_hull_meV_per_atom": 17, "magnetic_order": "none"}, "notes_on_the_results": {"notes": ["Within 1.5 eV of the Fermi level the density of states, per eV and atom and averaged over about 0.1 eV, is highest (0.83) at −1.30 eV. Within 1.5 eV of the Fermi level it is lowest (0.24) at −0.90 eV.", "The remaining notes are on the crystal's structure and ground state.", "The crystal lies 17 meV per atom above another structure of this formula, one from the Materials Project in space group Pnma."]}, "run_times": {"this_property": ["Our DFT code, r²SCAN single point with density of states (12 atoms, 245 k-points, 1,440-point k-mesh for the density of states): 34 s on 16 vCPUs (AMD EPYC)."]}}